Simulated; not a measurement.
{"film": "amorphous In₂O₃", "defect": "two H in an oxygen vacancy", "method": "Plane-wave PAW DFT in VASP 6.6.1, with the potentials In_d, Ga_d_GW, Zn, O and H, at 450 eV, in a periodic amorphous cell of about 72 metal atoms, made self-consistent at the one k-point (¼, ¼, ¼). Each run begins with a rough one in PBEsol, which in a charged cell gives a BRMIX warning, as it starts from neutral atoms. Every run is a single point at a structure that r²SCAN relaxed in our DFT code, in a cell that a learned potential had quenched. A defect's structure is a minimum from a search about one site. It needn't be the lowest there, nor its charge the stable one. The cell has one defect for about 100 O, and a uniform background cancels any charge. Its O are matched to the perfect film's by the least movement, which also names any vacant site, and a distance from the defect is from the nearest of that site and its H. r²SCAN and LAK are meta-GGAs, and HSE06 is a screened hybrid. A shift is a core electron's binding energy, as XPS sees it, less its element's mean in the perfect cell. An initial-state shift has no hole, and is that of the depth of r²SCAN's 1s level, for the metals too. A shift with the hole comes from the cost in total energy of taking an electron from one atom's O 1s, In 3d, Ga 2p or Zn 2p shell and out of the cell, while the valence electrons relax, without spin, and the atoms and the other core electrons are held. That cost less the 1s level's depth is set against its mean over eight O, or two atoms of that metal, drawn at random from the perfect cell, and the difference is added to the initial-state shift. A defect's cell is aligned with the perfect one on the levels of the half of the atoms that lie furthest from the defect. The atoms described are any hydroxyl's O, the nearest metal to any H on metal and, where electrons are trapped, the nearby metal or pair of metals whose spheres gain most s electrons in r²SCAN. Beside an H, those must also match the metals that hold the electrons in our DFT code. If that leaves no O or no metal, the most changed one is added, which is that within 4 Å whose 1s level the defect moves most, up or down. In, Ga and Zn count as bonded to O within 2.65, 2.35 and 2.5 Å, and to H within 2.45, 2.2 and 2.25, and H to O within 1.3.", "film's_making": "The film is modelled by 7 cubic, periodic and stoichiometric cells of 180 atoms, with no surface and no hydrogen of their own. A learned potential cooled each from a melt, at 30 K/ps from 1,900 to 700 K, at no pressure. Most compositions were cooled more slowly, but those like this one then tend to crystallise. 5 more of this film's cells were dropped for beginning to crystallise. r²SCAN relaxed the cells to zero pressure, though a cube keeps a shear stress of about 1 GPa, and aged them: it put a vacancy (neutral, and +2) or a proton at each O, or a hydride beside each metal atom, relaxed, undid that and relaxed again, and kept any form that was over 0.04 eV lower with no O–O or metal–metal bond. A wider search can still find lower ones. A sputtered or ALD film isn't made so, and its structure may differ.", "known_errors": "An initial-state shift can have the wrong sign beside a defect: in our first 450 or so defects, r²SCAN's hole added 0.4 to 1.0 eV at a hydroxyl, and took 0.3 to 1.0 eV from a metal with trapped electrons, 0.2 ± 0.1 from a hydride's metal and 0.1 ± 0.2 from an O beside a vacancy. Beside a charged defect that was alone, with no free carriers, the shifts would be roughly 0.2 eV higher for each positive charge and lower for each negative one, which can be 100% of them, and that isn't added. The few drawn atoms leave the zero of the shifts with a hole unsure by about 0.04 eV, or 8% of a shift of 0.5 eV. In five defects' cells, a cutoff of 600 eV or four k-points moved r²SCAN's shifts by at most 0.01 eV, or 2% of their mean size. Between gases, such shifts were within about 5% of those of PySCF with all electrons, though each metal had only two or three gases. No larger cell was tried, and no second code has repeated a film.", "lab_check": "Against hydroxyls' measured O 1s shifts in eight crystalline hydroxides and oxyhydroxides, r²SCAN's were 14% (0.16 eV) off on average, mostly too small, which passes our bar of 25%. LAK's and HSE06's were 12% off. In amorphous InGaZnO₄, ZnGa₂O₄ and ZnAl₂O₄, seven separations of O 1s from a metal's line, less the same in that metal's own oxide, were 92% (0.23 eV) off in r²SCAN, which misses that bar, though the sources themselves scatter by 0.1 to 0.3 eV. The shifts of metal–metal bonds in GaSe and InSe had the right sign and were 33% too small, but are too few for a test. No shift at a vacancy or a hydride was checked.", "series": "XPS shifts: pairs of H in oxygen vacancies in amorphous In₂O₃", "cell": {"name": "cell 3, site 153", "atoms_with_no_defect": "In72 O108", "side_Å": 13.46, "film's_density_g/cm³": 6.77}, "charge": "0", "hydrogen_is": "two H on metals", "metals_about_the_vacant_site_in_the_perfect_film": "In4", "atoms_within_4_Å_of_the_defect_or_described_below,_by_their_numbers_in_this_cell,_xyz_in_Å": "the vacant site: -0.54 -0.08 -0.51; H 179: 0.00 0.00 0.00; H 180: -1.35 0.11 -1.59; In 26: -0.68 -1.17 -2.64; In 52: 0.90 -0.68 1.44; In 65: -0.14 1.69 -0.75; O 167: -3.66 0.82 -1.67; O 154: 0.43 1.27 2.03; O 90: -0.90 2.42 -2.71; O 155: 1.26 0.17 -2.46; O 169: -2.70 -2.10 -2.32; In 32: -2.74 1.51 -3.44; O 106: -2.16 1.81 0.57; O 83: -2.19 -1.72 0.89; O 171: -1.14 0.23 -4.32; O 177: 2.47 -1.20 -0.10; In 69: -3.20 0.04 1.07; O 136: 0.48 -2.75 1.41; O 156: 2.01 2.27 -0.78; O 113: 0.44 -2.78 -1.81; In 35: 0.58 1.49 -4.04; In 37: -4.49 -0.91 -2.53; In 49: -1.35 2.09 2.67; In 2: 2.35 -1.87 -2.08; In 12: -3.91 2.61 -0.56; O 126: -0.26 -1.31 3.54; In 3: -3.22 -2.96 -0.43; O 143: -3.85 -0.21 -4.42; O 94: -1.03 -2.57 -4.35; O 82: 2.71 -1.12 2.57; O 119: -0.24 3.90 -0.66", "atoms": [{"line": "O 1s of atom 154", "is": "the most changed O within 4 Å", "neighbours_(and_how_many_O_each_metal_has)": "In at 2.06 Å (6 O), In at 2.09 Å (5 O), In at 2.09 Å (5 O)", "from_the_defect_Å": 2.43, "in_the_perfect_film": "In at 2.08 Å (5 O), In at 2.12 Å (5 O), In at 2.16 Å (5 O), In at 2.59 Å (6 O)", "moved_from_there_Å": 0.25, "initial-state_shift_in_r²SCAN_eV": -0.13, "of_which_the_change_from_the_perfect_film_eV": -0.61, "shift_with_the_hole_eV": {"r²SCAN": -0.15, "LAK": -0.17, "HSE06": -0.16}}, {"line": "In 3d of atom 52", "is": "the nearest metal to an H on metal", "neighbours": "O at 2.09, 2.11, 2.18, 2.26 and 2.47 Å; H at 1.83 Å; nearest metal In at 3.09 Å", "from_the_defect_Å": 1.83, "in_the_perfect_film": "O at 2.08, 2.08, 2.12, 2.18 and 2.31 Å; nearest metal In at 3.16 Å", "moved_from_there_Å": 0.41, "initial-state_shift_in_r²SCAN_eV": 0.09, "of_which_the_change_from_the_perfect_film_eV": -0.18, "shift_with_the_hole_eV": {"r²SCAN": -0.07, "LAK": -0.11, "HSE06": -0.07}}, {"line": "In 3d of atom 26", "is": "the nearest metal to an H on metal", "neighbours": "O at 2.13, 2.24, 2.24, 2.24 and 2.36 Å; H at 1.78 Å; nearest metal In at 3.16 Å", "from_the_defect_Å": 1.78, "in_the_perfect_film": "O at 2.11, 2.16, 2.17, 2.22, 2.30 and 2.31 Å; nearest metal In at 3.08 Å", "moved_from_there_Å": 0.25, "initial-state_shift_in_r²SCAN_eV": -0.12, "of_which_the_change_from_the_perfect_film_eV": -0.14, "shift_with_the_hole_eV": {"r²SCAN": -0.3, "LAK": -0.32, "HSE06": -0.35}}], "other_atoms_within_4_Å": {"columns": "the atom (and its neighbours), its distance from the defect in Å, its initial-state shift in r²SCAN, and the change in that from the perfect film, in eV", "rows": ["In 65 (4 O and 2 H, was 6 O) 1.84 0.54 0.22", "O 167 (In3, was In4) 2.42 -0.25 -0.39", "O 90 (In4) 2.60 -0.14 -0.05", "O 155 (In4) 2.67 -0.62 0.11", "O 169 (In4) 2.69 -0.15 -0.01", "In 32 (6 O, was 5 O) 2.70 -0.25 -0.07", "O 106 (In4) 2.71 0.46 -0.07", "O 83 (In3) 2.71 0.24 0.55", "O 171 (In4) 2.74 -0.28 -0.35", "O 177 (In3) 2.75 -0.58 -0.29", "In 69 (4 O, was 6 O) 3.09 0.54 0.39", "O 136 (In4) 3.13 -0.03 -0.24", "O 156 (In4) 3.13 -0.41 -0.21", "O 113 (In3) 3.15 -0.31 -0.09", "In 35 (6 O) 3.40 -0.64 -0.04", "In 37 (5 O, was 6 O) 3.43 0.08 0.01", "In 49 (6 O, was 5 O) 3.65 -0.02 -0.27", "In 2 (6 O) 3.65 -0.35 0.02", "In 12 (5 O) 3.73 0.01 0.05", "O 126 (In4, was In3) 3.78 -0.08 0.23", "In 3 (5 O) 3.78 0.16 0.08", "O 143 (In4) 3.79 -0.33 -0.07", "O 94 (In4) 3.86 -0.15 -0.26", "O 82 (In4) 3.90 0.31 0.03", "O 119 (In4) 3.97 -0.19 -0.21"]}, "initial-state_shifts_in_r²SCAN_of_the_cell's_107_O": {"mean_change_from_the_perfect_film_of_the_17_within_4_Å_eV": -0.11, "greatest_eV": {"here": 0.72, "at_the_same_sites_in_the_perfect_film": 0.77}, "number_over_+0.8_eV": {"here": 0, "at_the_same_sites_in_the_perfect_film": 0}}, "mean_seconds_for_one_hole_on_16_vCPUs,_with_the_last_two_starting_from_r²SCAN's_orbitals": {"the start in PBEsol": 233, "r²SCAN": 310, "LAK": 461, "HSE06": 2220}, "run_times": ["r²SCAN ground state, with core levels and field gradients, in VASP, 2 runs (180 to 181 atoms): 461 to 689 s each on 16 vCPUs (AMD EPYC, Intel Xeon).", "single points with a core hole in r²SCAN, then LAK, then HSE06, in VASP, 3 runs (181 atoms): 2,440 to 3,772 s each on 16 vCPUs (AMD EPYC).", "LAK ground state, with core levels and field gradients, in VASP (181 atoms): 926 s on 16 vCPUs (AMD EPYC).", "HSE06 ground state, with core levels and field gradients, in VASP (181 atoms): 2,737 s on 16 vCPUs (AMD EPYC)."]}